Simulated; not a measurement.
{"material": "A free film of polar orthorhombic (Pca2₁) ZrO2 with (101) faces, 8 layers of cations thick, at its crystal's own lattice, with 2 × (F⁻ added on the polarisation's positive face and O replaced by F on its negative one) in the cell", "series": ["A free film of polar orthorhombic (Pca2₁) ZrO2 with (101) faces, 8 layers of cations thick, at its crystal's own lattice. What changes is what cancels the polarisation's bound charge.", "A free film of polar orthorhombic (Pca2₁) ZrO2 with (101) faces, 8 layers of cations thick, at its crystal's own lattice, with n × (F⁻ added on the polarisation's positive face and O replaced by F on its negative one) in the cell. What changes is the number n.", "A free film of a compound in the phase polar orthorhombic (Pca2₁) with (101) faces, 8 layers of cations thick, at its crystal's own lattice, with 2 × (F⁻ added on the polarisation's positive face and O replaced by F on its negative one) in the cell. What changes is the compound."], "method": "Plane-wave PAW DFT in VASP 6.6.1, with static nuclei and a 600 eV cutoff, on a neutral periodic film of Zr16O30F4 with 14 Å of vacuum and a dipole correction. It was cut from the crystal's r²SCAN+rVV10 structure (indexed on a cell of 5.273, 5.062 and 5.085 Å at 90.0°, 90.0° and 90.0°), with a face of 5.062 × 7.325 Å at 90.0°. Energies are on a 2×1 k-mesh that is shifted off Γ. Levels are on a 2×2 one with Γ, which can miss a band's edge, and so are HSE06's energies, as differences from r²SCAN+rVV10's. One-shot HSE06 is HSE06's energy and levels on r²SCAN+rVV10's orbitals, without self-consistency. There is no vibrational energy, substrate or electrode. The learned potential PET-MAD, with an electrostatic term of ours, relaxed 1157 arrangements of a face on 2 cuts of the crystal, with the inside held, and then 57 whole films. It also relaxed 11 starts made from the forms that like films take at another thickness or strain, in a smaller cell or in a like compound. With steps from PET-MAD, r²SCAN+rVV10 relaxed 5 structures, and this is the lowest that keeps the phase. The others ended +0.00, +0.00, +0.01 and +0.01 eV from it. No larger cell was searched, and no other phase unless this film or a like one fell into it. Every atom was free, with no symmetry. The other functionals' values are single points on that structure and on its crystal's. By our own marks, a film keeps its phase if at most a twentieth of its middle layers' bonds break, as few are new, and as vectors they lie within 0.35 Å of the crystal's on average. A bond that moves by over 1.2 Å counts as broken.", "known_errors": ["We have no measured energy for this sort of ending.", "The crystals' ionisation energies in HSE06, one-shot or self-consistent, against 9 from photoemission on oxides and GaN: 7% off on average (our mark is 10%), and 3 are too large in size; the changes between them are 71% off (mark 50%), and 24 of 27 go the right way. This missed our marks.", "A search with twice the effort, from another seed, found a lower form, by over 0.02 J/m², in 3 of 34 films with an ending or moved ions that keep their phase. The largest gain was 0.09 J/m², or 8% of their mean surface energy.", "The records give the forms so found, but a film with no such start may have missed as much.", "In PBEsol, Quantum ESPRESSO's energies for each area differ from VASP's by 1.1% on average, in 82 of our bare films.", "On average over the 319 of our bare ZrO2 films that had both, one-shot HSE06 differs from self-consistent HSE06 by 0.2% in the energy for each area, +0.05 eV (+0.6%) in the ionisation energy and +0.12 eV (+2.4%) in the gap."], "doubts": ["Some of these results are doubtful; see the notes after them."], "thickness_at_the_crystal's_density_nm": 1.46, "r²SCAN+rVV10_phase": "Of the 81 bonds that its middle has as cut, it has broken 4, and it has made 3 new. As vectors they lie 0.35 Å from the crystal's. The coordination there is 6.8. So it keeps its phase.", "energies": {"about": "The film's energy over that of its crystal and the gases, for the area of its two faces, so it's their mean. The cell takes up 4 HF and gives off 2 H2O, as free molecules at 0 K.", "excess_energy_J_per_m2": {"r²SCAN+rVV10": 0.738, "r²SCAN": 0.552, "PBEsol": 0.561, "LDA": 0.685, "one-shot HSE06": 0.568, "HSE06": 0.566, "spread_as_percent_of_the_main_value": 25}, "the_compound's_usual_phase": "monoclinic (P2₁/c)", "the_film's_energy_over_that_phase's_crystal_and_the_gases_meV_per_cation": {"r²SCAN+rVV10": 248.2, "r²SCAN": 209.8, "PBEsol": 214.7, "LDA": 238.2, "one-shot HSE06": 226.6, "HSE06": 226.3}, "its_own_crystal's_part_of_that_meV_per_cation": {"r²SCAN+rVV10": 34.8, "r²SCAN": 50.0, "PBEsol": 52.3, "LDA": 40.1, "one-shot HSE06": 62.4, "HSE06": 62.7}, "energy_of_the_change_from_the_bare_film_eV": {"for": "each pair of charges", "r²SCAN+rVV10": -3.252, "r²SCAN": -3.122, "PBEsol": -2.829, "LDA": -3.096, "one-shot HSE06": -2.806, "HSE06": -2.806, "methods_agree_on_the_sign": "yes"}}, "r²SCAN+rVV10_stress": {"about": "The film's stress beyond its crystal's, as the mean of its two faces. It's positive where a face would shrink, and x is along the cell's first axis.", "excess_stress_N_per_m": {"xx": 1.36, "yy": 3.52, "xy": -1.53}}, "r²SCAN+rVV10_polarisation": {"the_crystal's_bound_charge_by_formal_charges": "0.91 e on each face of the cell (39 μC/cm²), positive on the bottom", "opposite_charge_of_the_moved_ions_e": 2}, "levels_eV": {"the_top's_vacuum_over_the_bottom's": {"r²SCAN+rVV10": -1.77, "r²SCAN": -1.78, "PBEsol": -1.67, "LDA": -1.65, "HSE06": -1.88}, "about_the_edges": "Against the vacuum beside each face. The film's own edges are its last filled and first empty levels, wherever in the film they lie. The crystal's edges are those of the bulk, placed by the mean potential at the middle layers' cations, so they leave out surface states and confinement.", "the_film's_own_edges": {"r²SCAN+rVV10": {"top": {"ionisation_energy": 5.88, "electron_affinity": 1.93}, "bottom": {"ionisation_energy": 7.66, "electron_affinity": 3.7}, "gap": 3.96}, "one-shot HSE06": {"top": {"ionisation_energy": 6.59, "electron_affinity": 1.49}, "bottom": {"ionisation_energy": 8.36, "electron_affinity": 3.26}, "gap": 5.1}, "HSE06": {"top": {"ionisation_energy": 6.43, "electron_affinity": 1.53}, "bottom": {"ionisation_energy": 8.31, "electron_affinity": 3.42}, "gap": 4.9}}, "the_crystal's_edges": {"r²SCAN+rVV10": {"top": {"ionisation_energy": 5.89, "electron_affinity": 1.51}, "bottom": {"ionisation_energy": 7.67, "electron_affinity": 3.28}, "gap": 4.38}, "one-shot HSE06": {"top": {"ionisation_energy": 6.64, "electron_affinity": 1.04}, "bottom": {"ionisation_energy": 8.41, "electron_affinity": 2.81}, "gap": 5.6}, "HSE06": {"top": {"ionisation_energy": 6.49, "electron_affinity": 0.99}, "bottom": {"ionisation_energy": 8.37, "electron_affinity": 2.87}, "gap": 5.5}}, "change_in_the_crystal's_ionisation_energy_from_the_bare_film_as_the_faces'_mean": {"r²SCAN+rVV10": -0.01, "one-shot HSE06": 0.0, "HSE06": -0.06, "methods_agree_on_the_sign": "too close to tell"}}, "r²SCAN+rVV10_structure": {"about": "Coordinations are Hoppe's effective ones, with their weighted bond lengths. An anion's charge is Bader's, with its hydrogens'. A face's anions are those down to 1.2 Å under its outer layer of cations.", "space_group_within_0.05_A": "P1", "its_cut_leaves_two_like_faces": false, "the_crystal": {"coordination": 6.8, "bond_A": 2.148, "bader_charge_e": 2.68, "anions": ["4 O on 3 cations at 2.12 Å, -1.33 e", "4 O on 4 cations at 2.19 Å, -1.35 e"]}, "layers_of_cations_from_the_top": {"coordination": [5.1, 6.4, 6.8, 6.7, 6.8, 6.9, 6.5, 4.8], "bond_A": [2.067, 2.133, 2.167, 2.156, 2.164, 2.176, 2.145, 2.026], "bader_charge_e": [2.64, 2.68, 2.67, 2.68, 2.68, 2.67, 2.68, 2.65]}, "spacings_between_them_A": [1.689, 1.912, 1.706, 1.867, 1.718, 1.913, 1.672], "their_changes_from_the_crystal's_percent": [-7.7, 4.5, -6.8, 2.0, -6.1, 4.5, -8.6], "each_face's_anions_and_any_foreign_ones_inside": {"top": ["2 F on 2 cations at 2.22 Å, -0.79 e", "3 O on 3 cations at 2.16 Å, -1.30 e"], "bottom": ["1 F on 1 cation at 1.92 Å, -0.71 e", "1 F on 2 cations at 2.20 Å, -0.79 e", "3 O on 3 cations at 2.14 Å, -1.32 e"]}, "cell_A": [[5.062, 0.0, 0.0], [0.0, 7.325, 0.0], [0.0, 0.0, 29.8]], "fractional_positions": {"F": "0.9301 0.9441 0.7643; 0.1170 0.5934 0.7310; 0.9222 0.1623 0.2983; 0.1932 0.5432 0.2357", "O": "0.6232 0.4588 0.7359; 0.5121 0.9721 0.7272; 0.1173 0.2151 0.7052; 0.9510 0.8443 0.6724; 0.4826 0.7092 0.6717; 0.5775 0.2272 0.6671; 0.9445 0.4813 0.6445; 0.1246 0.1314 0.6157; 0.5716 0.9695 0.6105; 0.4752 0.4826 0.6080; 0.1208 0.7536 0.5849; 0.9152 0.4249 0.5549; 0.4651 0.2466 0.5476; 0.5754 0.7460 0.5456; 0.9116 0.0616 0.5379; 0.1107 0.6871 0.4944; 0.4496 0.0081 0.4872; 0.5541 0.5061 0.4847; 0.1120 0.3135 0.4714; 0.9011 0.9973 0.4482; 0.5573 0.2734 0.4237; 0.4507 0.7839 0.4227; 0.8981 0.6201 0.4162; 0.0937 0.2653 0.3822; 0.4523 0.5299 0.3649; 0.5521 0.0382 0.3629; 0.0615 0.9085 0.3614; 0.8998 0.5481 0.3248; 0.4398 0.2861 0.3018; 0.4442 0.7896 0.3007", "Zr": "0.7553 0.2011 0.7274; 0.7546 0.7346 0.7235; 0.2971 0.4508 0.6719; 0.3038 0.9831 0.6658; 0.7598 0.7052 0.6094; 0.7676 0.2448 0.6000; 0.2858 0.9820 0.5526; 0.2863 0.5178 0.5422; 0.7419 0.2360 0.4898; 0.7375 0.7711 0.4797; 0.2627 0.5101 0.4302; 0.2589 0.0532 0.4240; 0.7133 0.7639 0.3665; 0.7233 0.3074 0.3594; 0.2730 0.0339 0.3144; 0.2613 0.5354 0.2992"}}, "notes_on_the_results": {"doubts": ["By formal charges, the crystal's polarisation and any moved ions leave over 11 μC/cm² on each face. So its energy and stress include those of the field and the changed polarisation throughout it, and aren't its faces' own.", "The bare film that its change counts from is only metastable, 0.24 J/m² over one that has left the phase, in r²SCAN+rVV10.", "It seems to have split into two opposed polar domains, so no shift is given."]}, "run_times": ["a crystal's r²SCAN+rVV10 relaxation in VASP, with steps from PET-MAD, 10 runs (12 to 24 atoms): 274 to 1,537 s each on 16 vCPUs (AMD EPYC, Intel Xeon).", "a search of the faces with the learned potential PET-MAD, 6 runs (48 to 50 atoms): 154 to 697 s each on 16 vCPUs (AMD EPYC, Intel Xeon).", "a film's r²SCAN+rVV10 relaxation in VASP, with steps from PET-MAD, 14 runs (48 to 50 atoms): 327 to 2,246 s each on 16 vCPUs (AMD EPYC, Intel Xeon).", "relaxations with the learned potential PET-MAD, 8 runs (48 to 50 atoms): 33 to 98 s each on 8 vCPUs (AMD EPYC, Intel Xeon).", "a film's single points in VASP, in r²SCAN+rVV10, r²SCAN, PBEsol and the LDA, with Bader's charges by critic2, 2 runs (48 to 50 atoms): 730 to 947 s each on 16 vCPUs (AMD EPYC, Intel Xeon).", "a film's one-shot HSE06 single point in VASP, after one in r²SCAN+rVV10, 2 runs (48 to 50 atoms): 740 to 880 s each on 16 vCPUs (AMD EPYC).", "a film's HSE06 single point in VASP, after one in r²SCAN+rVV10, 2 runs (48 to 50 atoms): 4,817 to 5,013 s each on 32 vCPUs (AMD EPYC, Intel Xeon).", "a crystal's single points in VASP, in r²SCAN+rVV10, r²SCAN, PBEsol and the LDA, with Bader's charges by critic2 (12 atoms): 180 s on 8 vCPUs (AMD EPYC).", "a crystal's one-shot HSE06 single point in VASP, after one in r²SCAN+rVV10, 3 runs (12 atoms): 143 to 197 s each on 8 vCPUs (AMD EPYC, Intel Xeon).", "a crystal's HSE06 single point in VASP, after one in r²SCAN+rVV10, 3 runs (12 atoms): 1,148 to 1,358 s each on 32 vCPUs (AMD EPYC).", "a crystal's single points in VASP, in r²SCAN+rVV10, r²SCAN, PBEsol and the LDA, with Bader's charges by critic2, 2 runs (12 atoms): 179 to 240 s each on 16 vCPUs (AMD EPYC).", "a crystal's r²SCAN+rVV10 relaxation in VASP, with steps from PET-MAD, 2 runs (12 atoms): 330 to 446 s each on 8 vCPUs (Intel Xeon).", "a molecule's r²SCAN+rVV10 relaxation in VASP, and its single points in the other functionals, 2 runs (2 to 3 atoms): 457 to 496 s each on 16 vCPUs (AMD EPYC)."]}